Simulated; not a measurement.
{"formula": "LiAlSe2", "space_group": "Pna2_1", "property": "spin–orbit splittings at the band edges", "method": {"name": "r²SCAN with spin–orbit coupling", "program": "dft", "known_error": "In our tests on 11 semiconductors with no atom heavier than tellurium, r²SCAN's split-off energies were typically 5% under the measured ones (in Carrier and Wei, arXiv:cond-mat/0403409), while its gaps are usually too narrow, and its spin splittings have had only one test against measurement (Sakano et al., arXiv:1205.3005)."}, "notes": ["The bands, and so the gap, were made self-consistent with spin–orbit coupling, with no atom moved.", "The remaining notes are on the crystal's structure and ground state.", "The gap in r²SCAN is typically 20 to 30% too narrow, by our tests."], "caution": "Some of these results are doubtful; see the notes after them.", "structure": {"cell": {"a": 6.855, "b": 8.284, "c": 6.563}, "sites": [["Li", "4a", 0.0865, 0.1221, 0], ["Al", "4a", 0.0733, 0.626, 0.0037], ["Se", "4a", 0.0644, 0.616, 0.3692], ["Se", "4a", 0.0943, 0.1369, 0.39]], "relaxed_in": "r²SCAN", "starting_structure": "a measured one from the Crystallography Open Database"}, "values": {"r²SCAN_gap_without_the_coupling_eV": 3.81, "r²SCAN_gap_with_the_coupling_eV": 3.71, "valence_top_at": "Γ", "conduction_bottom_at": "Γ", "valence_spin_splitting_meV": 0, "valence_spin_splitting_coefficient_α_eV_Å": 0.13, "conduction_spin_splitting_meV": 0, "conduction_spin_splitting_coefficient_α_eV_Å": "under 0.05"}, "measured": ["Measured: band gap 3.6 eV (powder, optical band gap)."], "ground_state": {"method": "r²SCAN", "program": "dft", "energy_above_hull_meV_per_atom": 0, "magnetic_order": "none"}, "notes_on_the_results": {"notes": ["Without the coupling, the valence edge at Γ has three levels within 193 meV. With it, the second pair of levels there lies 105 meV lower than the first, and the third 398 meV lower. The closest fit to one threefold level has a split-off energy of 314 meV. That doesn't count as a value, since without the coupling another level lies only 155 meV beyond them, and may be among those pairs.", "Without the coupling, the conduction edge isn't a threefold level that lies clear of the other bands, so it gets no split-off energy.", "Spins at the valence edge: the band's two branches lie within 1 meV of each other. Near Γ they part by 2αk, with a linear coefficient α of 0.13 eV Å along [1 0 0] and next to nothing across it. The spins keep mostly to one axis, along [0 1 0]. Their component along it makes up 100% of their squared length, with each direction of k weighted by its splitting squared. Rashba's pattern makes up 48% of the spins' squared length, with the same weights.", "Spins at the conduction edge: the band's two branches lie within 1 meV of each other. Near Γ they have no splitting that is linear in k, or one with a coefficient under 0.05 eV Å. The fit gives about 0.009, which is too small to be resolved here."]}, "run_times": {"this_property": ["r²SCAN+SOC single point with band energies (16 atoms, 36 k-points, with a search for the band edges over many further k-points): 83 s on 16 vCPUs (AMD EPYC)."]}}